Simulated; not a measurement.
{"formula": "CaMg2Pd2Sn2", "space_group": "R-3m", "property": "Bader charges", "method": {"name": "r²SCAN, with Bader's analysis of the density", "program": "our DFT code", "known_error": "In our tests on over 100 crystals, our DFT code's and VASP's mean charges of an element differed by 0.01 e in the median, and by about 0.3 e at most, in perchlorates, where our DFT code's match a calculation with all the electrons."}, "notes": ["A Bader charge is not an oxidation state: in a salt it's usually smaller, and in an alloy it also counts how the atoms share the space.", "Our own script averages the atoms' charges, and gives any maximum of the density on a bond between two like atoms of a non-metal or metalloid to those atoms.", "Electrons between the atoms, as in an electride, count as an atom's unless the density has a maximum there.", "The values leave out spin–orbit coupling."], "structure": {"cell": {"a": 4.518, "c": 25.744}, "sites": [["Ca", "3a", 0, 0, 0], ["Mg", "6c", 0, 0, 0.1389], ["Pd", "6c", 0, 0, 0.4421], ["Sn", "6c", 0, 0, 0.2563]], "relaxed_in": "r²SCAN", "starting_structure": "a calculated one from the Alexandria database"}, "values": {"mean_charges_e": {"Ca": 1.4, "Mg": 1.55, "Pd": -1.38, "Sn": -0.87}, "mean_basin_volumes_Å3": {"Ca": 15.7, "Mg": 6.3, "Pd": 27.4, "Sn": 34.3}}, "ground_state": {"method": "r²SCAN", "program": "our DFT code", "energy_above_hull_meV_per_atom": 85, "magnetic_order": "none"}, "run_times": {"this_property": ["Our DFT code, r²SCAN single point with Bader charges (7 atoms, 722 k-points): 20 s on 4 vCPUs (AMD EPYC)."]}}